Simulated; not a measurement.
{"formula": "CeHf7O16", "space_group": "P1", "property": "surface energy and band edges", "of": {"face": "(0 1 1)", "terminations": ["half a plane of O, with O at 0.18 Å and 2 O at 0.34 Å beneath it as cut", "half a plane of O, with O at 0.85 Å, O at 1.05 Å and O at 1.28 Å beneath it as cut"]}, "method": {"name": "r²SCAN on a slab, with HSE06 for the band edges that are marked so", "program": "dft", "known_error": "We haven't tested such a face's values against measurement."}, "notes": ["The cut leaves half of one plane on each side, and a face that ends in a whole plane can have very different values.", "The cut breaks 14.1 Hf–O (2.07 to 2.26 Å) and 3.3 Ce–O (2.22 to 2.93 Å) bonds per nm², for the two new faces together.", "The slab's two sides differ, so its energy and stress are their means, and any pair of numbers is in the order of the terminations.", "The slab is bare and stoichiometric. A learned potential (PET-OMat) chose its cut and starting positions, from which r²SCAN relaxed it, with its middle held. A reconstruction may have been missed.", "The remaining notes are on the crystal's structure and ground state.", "The gap in r²SCAN is typically 20 to 30% too narrow, by our tests.", "With spin–orbit coupling a gap in r²SCAN is usually too narrow, so it needn't be nearer the real one than the gap without."], "caution": "Some of these results are doubtful; see the notes after them.", "values": {"mean_surface_energy_J_per_m2": 1.3, "ionisation_energy_eV": null, "electron_affinity_eV": null, "mean_tensile_surface_stress_averaged_over_directions_N_per_m": 3.7, "outer_atoms_move_out_from_slab_middle_A": [{"O": -0.33}, {"O": -0.5}]}, "structure": {"cell": {"a": 7.175, "b": 7.263, "c": 7.323, "alpha": 60.39, "beta": 60.82, "gamma": 89.68}, "sites": [["Ce", "1a", 0.0023, 0.0022, -0.0019], ["Hf", "1a", 0.0262, 0.5426, 0.9484], ["Hf", "1a", 0.0468, 0.026, 0.4463], ["Hf", "1a", 0.4942, 0.0048, 0.5104], ["Hf", "1a", 0.5095, 0.4938, 0.0093], ["Hf", "1a", 0.522, 0.0413, 0.9453], ["Hf", "1a", 0.5367, 0.5188, 0.4494], ["Hf", "1a", 0.9918, 0.5157, 0.5098], ["O", "1a", 0.0025, 0.3403, 0.8346], ["O", "1a", 0.1247, 0.8931, 0.7357], ["O", "1a", 0.1734, 0.8742, 0.2228], ["O", "1a", 0.1776, 0.3576, 0.1166], ["O", "1a", 0.3072, 0.4824, 0.3537], ["O", "1a", 0.3712, 0.6757, 0.6178], ["O", "1a", 0.4018, 0.1703, 0.697], ["O", "1a", 0.4065, 0.116, 0.2439], ["O", "1a", 0.4896, 0.8112, 0.8515], ["O", "1a", 0.6162, 0.3974, 0.7494], ["O", "1a", 0.6561, 0.8439, 0.1289], ["O", "1a", 0.6726, 0.3887, 0.2016], ["O", "1a", 0.8153, 0.0088, 0.3499], ["O", "1a", 0.8731, 0.1701, 0.6353], ["O", "1a", 0.8761, 0.6771, 0.7083], ["O", "1a", 0.8963, 0.6036, 0.2544]], "relaxed_in": "r²SCAN", "starting_structure": "an ordered model of a disordered alloy, made by putting other elements into a structure from the Materials Project or the Crystallography Open Database and relaxing it with the learned potential PET-OMat", "slab": {"atoms": 144, "thickness_A": 17.9, "surface_cell": {"a": 7.34, "b": 12.59, "gamma": 92.0}}}, "ground_state": {"method": "r²SCAN", "program": "dft", "energy_above_hull_meV_per_atom": 44, "magnetic_order": "none"}, "notes_on_the_results": {"notes": ["Once relaxed, the slab seems to have an electric field inside, which tilts its levels from one face to the other. So its levels are unreliable, and aren't given as values.", "Relaxing forms new Hf–O bonds of 2.05 Å in place of severed ones.", "It moves O atoms by up to 1.3 Å, so the values are of a face that has rearranged, and may no longer end as it was cut.", "The slab has a gap of at most 0.5 eV, because its faces have states of their own or charge passes between them. Moments or a larger reconstruction could widen the gap and lower the energy.", "The values leave out spin–orbit coupling, which takes the crystal's gap from 2.15 to 2.04 eV, and can move both band edges.", "Another cut of this face, which the learned potential puts about as low or lower, wasn't calculated to the end or failed a check.", "The remaining notes are on the crystal's structure and ground state.", "The ground state's band edges weren't searched for again with spin–orbit coupling, so its gap with that may be too wide."]}, "run_times": {"this_property": ["The learned potential PET-OMat, first guess at the structure, which DFT may not use (24 atoms): 14 s on 4 vCPUs (AMD EPYC).", "The learned potential PET-OMat, screening and relaxations of candidate slabs, 4 runs (at most 128 atoms): from 2.9 min (1 face) to 6.3 min (13 faces) on 16 vCPUs (AMD EPYC), summing to 16 min.", "r²SCAN single point, 29 runs: from 44 s (48 atoms, 24 k-points) to 74 min (144 atoms, 6 k-points, cell with vacuum) on 16 vCPUs, summing to 11 h.", "r²SCAN single point, 4 runs (24 atoms): from 42 s (36 k-points) to 70 s (45 k-points) on 4 vCPUs (AMD EPYC), summing to 4.0 min.", "r²SCAN single point, 8 runs (144 atoms, cell with vacuum): from 74 min (6 k-points) to 2.4 h (40 k-points) on 32 vCPUs, summing to 15 h.", "r²SCAN single point, with its SCF unconverged, 2 runs (144 atoms, 6 k-points, cell with vacuum): 46 to 58 min each on 16 vCPUs (AMD EPYC).", "r²SCAN relaxation in a fixed cell, 4 runs (6 k-points, cell with vacuum): from 28 min (96 atoms, 8 steps) to 2.3 h (144 atoms, 9 steps) on 16 vCPUs (AMD EPYC), summing to 4.9 h.", "r²SCAN single point with band energies, 2 runs (144 atoms, bands at 17 k-points, cell with vacuum): 43 min (6 k-points) and 1.7 h (12 k-points) on 16 vCPUs (AMD EPYC).", "r²SCAN single point with band energies, 2 runs (24 atoms, bands at 1 k-point): 43 s (3×3×3 k-mesh) and 64 s (36 k-points) on 4 vCPUs (AMD EPYC).", "HSE06 single point with band energies (24 atoms, 36 k-points, bands at 1 k-point): 4.9 min on 16 vCPUs (Intel Xeon).", "HSE06 single point (96 atoms, 2 k-points, cell with vacuum): 80 min on 16 vCPUs (AMD EPYC).", "HSE06 single point (96 atoms, 6 k-points, cell with vacuum): 3.6 h on 32 vCPUs (AMD EPYC).", "Together these used 944 vCPU-hours.", "These runs were for 9 cuts of its faces together."]}}